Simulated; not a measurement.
{"formula": "TaNb2Mo", "space_group": "P4/mmm", "property": "electric field gradients and quadrupole couplings", "method": {"name": "r²SCAN", "program": "dft", "known_error": "In our tests on 74 crystals, 83 quadrupole couplings of various elements lay typically 10% from the measured ones, and within 25% four times in five, though small ones can be far off."}, "notes": ["The gradients are for atoms at rest. Vzz is the tensor's principal value of largest size. A coupling is the size of eQVzz/h, for the isotope's tabulated quadrupole moment Q (Stone, IAEA, INDC(NDS)-0833, 2021).", "Spin–orbit coupling is left out, which can move the gradients at and beside Ta. In our tests it moved some heavy elements' by next to nothing, and Bi's in Bi₂Se₃ by over half."], "caution": "Some of these results are doubtful; see the notes after them.", "structure": {"cell": {"a": 3.243, "c": 6.59}, "sites": [["Ta", "1a", 0, 0, 0], ["Nb", "2h", 0.5, 0.5, 0.2598], ["Mo", "1b", 0, 0, 0.5]], "relaxed_in": "r²SCAN", "starting_structure": "a calculated one from the Alexandria database"}, "values": {"sites": {"Ta": {"Vzz_1e21_V_per_m2": 4.26, "asymmetry": 0.0, "isotope": "181Ta", "quadrupole_coupling_size_MHz": 327, "highest_NQR_line_MHz": 70.0}, "Nb": {"Vzz_1e21_V_per_m2": 0.57, "asymmetry": 0.0, "Vzz_axis": "along c", "isotope": "93Nb", "quadrupole_coupling_size_MHz": 4.42, "highest_NQR_line_MHz": 0.737}, "Mo": {"Vzz_1e21_V_per_m2": -1.79, "asymmetry": 0.0, "isotope": "95Mo", "quadrupole_coupling_size_MHz": 0.954, "highest_NQR_line_MHz": 0.286}}}, "ground_state": {"method": "r²SCAN", "program": "dft", "energy_above_hull_meV_per_atom": 31, "magnetic_order": "none"}, "notes_on_the_results": {"notes": ["By Löwdin's projections, Nb's d orbitals hold 4.35 electrons, and dxy + dx²−y² − (dxz + dyz)/2 − dz² is −0.02, with z along the axis of Vzz. These counts move charge from anions to cations, so they compare only between sites with like neighbours, and to about 0.03 electron. A positive imbalance makes Vzz more positive, but uneven p orbitals, which aren't counted, often outweigh it.", "At Ta and Mo, a coarser mesh of k-points may change the gradient by up to a quarter, or by 0.04 × 10²¹ V/m² where it is small.", "The remaining notes are on the crystal's structure and ground state.", "Another structure of this formula, one from Alexandria in space group I4/mmm, lies 8 meV per atom below the crystal."]}, "run_times": {"this_property": ["r²SCAN single point with electric field gradients (4 atoms, 13,824 k-points): 22 s on 16 vCPUs (Intel Xeon).", "r²SCAN single point with electric field gradients (4 atoms, 5,776 k-points): 24 s on 4 vCPUs (Intel Xeon).", "r²SCAN single point (4 atoms, 2,800 k-points): 9 s on 4 vCPUs (AMD EPYC).", "Together these used 8.1 vCPU-minutes."]}}